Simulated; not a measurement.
{"formula": "Cr5Se8", "space_group": "C2/m", "property": "Bader charges", "method": {"name": "r²SCAN, with Bader's analysis of the density", "program": "our DFT code", "known_error": "In our tests on over 100 crystals, our DFT code's and VASP's mean charges of an element differed by 0.01 e in the median, and by about 0.3 e at most, in perchlorates, where our DFT code's match a calculation with all the electrons."}, "notes": ["Sites are numbered by element in the order of the structure's list, and are given only where an element's atoms differ by 0.05 e or more.", "A Bader charge is not an oxidation state: in a salt it's usually smaller, and in an alloy it also counts how the atoms share the space.", "Our own script averages the atoms' charges, and gives any maximum of the density on a bond between two like atoms of a non-metal or metalloid to those atoms.", "Electrons between the atoms, as in an electride, count as an atom's unless the density has a maximum there.", "The remaining notes are on the crystal's structure and ground state.", "Without a U, r²SCAN can turn an insulating sulfide or selenide with moments into a metal, as r²SCAN did GaV₄S₈ in our tests, though most such metals had no gap in HSE06 either.", "r²SCAN can give a metal moments that are too large, or that the real one lacks, and can choose the wrong order.", "r²SCAN's large moments on Cr made several metals' volumes over 5% too large in our tests."], "values": {"mean_charges_e": {"Cr": 1.24, "Se": -0.77}, "charges_of_unlike_sites_e": {"Se1": -0.8, "Se2": -0.69, "Se3": -0.8}, "mean_basin_volumes_Å3": {"Cr": 10.6, "Se": 26.7}}, "structure": {"cell": {"a": 11.695, "b": 7.244, "c": 8.51, "beta": 132.38}, "sites": [["Cr", "2a", 0, 0, 0], ["Cr", "4h", 0, 0.2702, 0.5], ["Cr", "4i", 0.2693, 0, 0.0095], ["Se", "4i", 0.0225, 0, 0.3226], ["Se", "4i", 0.4549, 0, 0.6672], ["Se", "8j", 0.2127, 0.241, 0.1694]], "relaxed_in": "r²SCAN", "starting_structure": "a calculated one from the Materials Project"}, "ground_state": {"method": "r²SCAN", "program": "our DFT code", "energy_above_hull_meV_per_atom": 4, "magnetic_order": "ferromagnetic"}, "run_times": {"this_property": ["Our DFT code, r²SCAN single point with Bader charges (13 atoms, 360 k-points, spin-polarised): 71 s on 16 vCPUs (AMD EPYC)."]}}